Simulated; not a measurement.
{"formula": "La2AuIn8", "space_group": "P4/mmm", "property": "optical response and colour of a metal", "method": {"name": "r²SCAN", "program": "dft", "known_error": "In our tests on 21 metals, its reflectance near 633 nm missed the measured one by 4 percentage points in the median, but by 19 to 28 in copper, TiN and AuAl₂, and in an earlier test by 38 in VN."}, "notes": ["The spectrum is that of independent particles, without local fields or spin–orbit coupling. The free electrons' damping isn't calculated, but taken as 0.1 eV. The transitions between bands are smeared by 0.1 eV, and their lifetimes, which would smooth peaks and dips, are left out.", "A reflectance is a flat surface's at normal incidence, and the colour is that of its mirror reflection in daylight. They and ε are means over polarisations. The film is free-standing and has that mean ε, and the sunlight is AM1.5G. The sphere is far smaller than the wavelength, and a value for a range is a mean over photon energy.", "r²SCAN misplaces the f levels of La, so the transitions from or to them are unreliable.", "The lowest plasmon is taken as the first energy at which ε₁ rises through zero with an ε₂ under 2, or under 5 if that zero is sharp. The strongest peak of energy loss can lie far higher. Over 8 eV ε₁ often grazes zero, so the plasmon can be many eV wide, and another zero could have counted. Its energy hasn't been tested against measurement."], "values": {"unscreened_plasma_energy_of_free_electrons_eV": 4.56, "least_unscreened_plasma_energy_over_polarisations_eV": 3.55, "polarisation_of_plasmon_and_onset": "across c", "lowest_plasmon_eV": 11.77, "interband_onset_eV": null, "reflectance_percent": {"450 nm": 64, "550 nm": 70, "633 nm": 71, "650 nm": 71}, "permittivity_at_633_nm": {"ε1": -16, "ε2": 25}, "interband_ε2": {"0.5 eV": 110, "0.75 eV": 57, "1 eV": 41, "1.25 eV": 35, "1.5 eV": 32, "2 eV": 23, "3 eV": 9.5, "5 eV": 5.6}, "plasmonic_quality_−ε1/ε2_at_633_nm": 0.66, "colour_CIELAB": {"L*": 87, "a*": -1, "b*": 4, "C*": 4}, "sunlight_absorbed_by_an_opaque_piece_percent": 29, "daylight_through_a_10_nm_film_percent": 20, "width_of_hyperbolic_range_eV": 0.0, "absorption_of_a_small_sphere_in_water_um2_per_um3": {"400 to 700 nm": 16, "700 to 1350 nm": 3.6}, "mean_interband_ε2_from_800_to_2500_nm": 49}, "structure": {"cell": {"a": 4.822, "c": 12.379}, "sites": [["La", "2g", 0, 0, 0.3096], ["Au", "1a", 0, 0, 0], ["In", "2e", 0, 0.5, 0.5], ["In", "2h", 0.5, 0.5, 0.3072], ["In", "4i", 0, 0.5, 0.1261]], "relaxed_in": "r²SCAN", "starting_structure": "a calculated one from the Alexandria database"}, "ground_state": {"method": "r²SCAN", "program": "dft", "energy_above_hull_meV_per_atom": 20, "magnetic_order": "none"}, "notes_on_the_results": {"notes": ["The free electrons' plasma energy is 4.56 eV (5.0 across c and 3.5 along c). The plasmon is given for light polarised across c, where the crystal conducts best. With the transitions between bands, the lowest plasmon lies at 11.77 eV, where that polarisation's ε₁ rises through zero and ε₂, with the free electrons' part, is 0.37.", "For light polarised across c, the ε₂ of the transitions between bands is already over 1 at 0.3 eV, the lowest energy that is looked at, so no onset is given. A clear window, in which it stays under 1 just above the plasmon, is looked for only where the plasmon lies under 5 eV.", "The absorption of a small sphere of it in water has no strong, clear peak between 0.5 and 5 eV, but rises to 85 μm² per μm³ by 5 eV. The sphere's plasmon needs ε₁ near −3.5 and a small ε₂."]}, "run_times": {"this_property": ["r²SCAN single point with independent-particle optics (11 atoms, 200 k-points, 178 bands, k·p interpolation between the k-points): 1.9 min on 4 vCPUs (AMD EPYC)."]}}